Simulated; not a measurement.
{"formula": "MgAuO2", "space_group": "Cmmm", "property": "relaxed structure and formation energy", "method": {"name": "r²SCAN", "program": "our DFT code", "known_error": "On oxides and halides in our tests, it missed measured formation enthalpies by 0.07 eV per atom and volumes by 1% on average. Its competing phases and elements may have used any of our builds. Put on one zero, their energies agreed within 0.13 meV per atom in nine of ten, but about one magnetic run in fifty ended in another state."}, "notes": ["A learned potential took the relaxation's first steps, and DFT finished it. No distortion of lower symmetry was looked for, except any that an order of spins or orbitals brings, so the crystal may be unstable against one.", "The values with spin–orbit coupling rest on a further run, with no atom moved. All the others leave it out. In our tests on six compounds, our DFT code and VASP differed by 0.01 eV per atom on average in the coupling's effect on the formation energy.", "The hull is built from a list of measured and predicted phases of these elements, in the same method. Most of those were relaxed by a learned potential and then loosely by DFT, which in a few left the potential's cell as it was.", "In our tests the cohesive energies of 22 transition metals missed by 0.4 eV per atom on average, and a compound carries its elements' errors in proportion.", "A label such as Au1 counts that element's sites, in the structure's order.", "The formation energy is relative to hcp Mg, fcc Au and O₂ molecules.", "Our list of phases has no other structure of this formula, so none was compared.", "The relaxed crystal is itself among the listed phases, one from the Materials Project."], "caution": "Some of these results are doubtful; see the notes after them.", "structure": {"cell": {"a": 5.648, "b": 11.21, "c": 3.03}, "sites": [["Mg", "4e", 0.25, 0.25, 0], ["Au", "2c", 0.5, 0, 0.5], ["Au", "2d", 0, 0, 0.5], ["O", "4i", 0, 0.1175, 0], ["O", "4j", 0, 0.3126, 0.5]], "relaxed_in": "r²SCAN", "before_relaxation": {"source": "a calculated one from the Materials Project", "space_group": "Cmmm", "cell": {"a": 5.749, "b": 11.325, "c": 3.082}, "sites": [["Mg", "4e", 0.25, 0.25, 0], ["Au", "2c", 0.5, 0, 0.5], ["Au", "2d", 0, 0, 0.5], ["O", "4i", 0, 0.1186, 0], ["O", "4j", 0, 0.3124, 0.5]]}}, "values": {"formation_energy_eV_per_atom": -1.501, "energy_above_hull_meV_per_atom": 66, "cohesive_energy_eV_per_atom": 4.2, "band_gap_eV": 0.0, "states_at_fermi_level_per_eV_per_atom": 0.11, "unenhanced_sommerfeld_coefficient_mJ_per_K2_per_mol_of_atoms": 0.27, "density_g_per_cm3": 8.77, "volume_Å3_per_atom": 11.99, "magnetic_order": "none", "formation_energy_with_spin_orbit_eV_per_atom": -1.513, "band_gap_with_spin_orbit_eV": 0.0, "states_at_fermi_level_with_spin_orbit_per_eV_per_atom": 0.11, "dimensions_of_bonding": 3, "is_polar": false, "nearest_neighbours_Å": {"Au–O": 2.01, "Mg–O": 2.05}, "neighbours": {"Mg": "6 O (2 at 2.05 and 4 at 2.19 Å) [MgO₆ octahedron, angles 78 to 102°]", "Au1": "2 O at 2.10 Å (180° apart) and 2 Au at 2.82 Å", "Au2": "4 O at 2.01 Å and 2 Au at 2.82 Å [AuO₄ square, angles 82 to 98°]", "O1": "2 Au at 2.01 Å and 2 Mg at 2.05 Å", "O2": "1 Au at 2.10 Å and 4 Mg at 2.19 Å"}, "shortest_distances_of_other_pairs_Å": {"Mg–Mg": 2.82, "Mg–Au": 3.48}, "lowest_mixture_of_other_formulas": [{"formula": "MgAu2O3", "space_group": "P6_322", "share_of_atoms": 0.75, "formation_energy_eV_per_atom": -1.098, "structure_is_from": "our own calculations"}, {"formula": "MgO", "space_group": "Fm-3m", "share_of_atoms": 0.25, "formation_energy_eV_per_atom": -2.973, "structure_is_from": "the Materials Project"}], "energy_above_that_mixture_meV_per_atom": 66}, "notes_on_the_results": {"notes": ["The states at the Fermi level are averaged over about 0.1 eV. Its bands overlap so little that this average may be what gives it most of them, so they and the Sommerfeld coefficient are only rough.", "Through its 6 O, Mg shares faces with 2 Mg, edges with 2 Mg, and corners with 4 Mg (Mg–O–Mg 143°) and 8 Au. Through its 2 O, Au1 shares corners with 8 Mg. Through its 4 O, Au2 shares edges with 2 Au, and corners with 8 Mg.", "No lower state came from starting with parallel or opposed spins.", "It has no gap, as the valence and conduction bands overlap, by at least 0.19 eV.", "With spin–orbit coupling it has no gap, as the valence and conduction bands overlap by at least 0.20 eV. Without it there is none, as they overlap by at least 0.19 eV. The two overlaps come from different k-points, so a change in them needn't all be the coupling's.", "Its bands, in r²SCAN, touch or overlap only slightly, and that functional can close a real gap."]}, "run_times": {"relaxation_and_ground_state": ["Our DFT code, r²SCAN single point, 10 runs: from 5 s (8 atoms, 192 k-points, light settings) to 21 s (8 atoms, 1,040 k-points) on 4 vCPUs (AMD EPYC), summing to 2.1 min.", "Our DFT code, r²SCAN relaxation (8 atoms, 400 k-points, 6 steps): 8 s on 16 vCPUs (AMD EPYC).", "Our DFT code, r²SCAN single point with band energies, 2 runs (8 atoms, 448 k-points): 12 s (bands at 372 k-points) and 17 s (bands at 1,192 k-points) on 16 vCPUs (AMD EPYC).", "Our DFT code, r²SCAN single point with band energies (8 atoms, 448 k-points, bands at 35 k-points): 8 s on 4 vCPUs (AMD EPYC).", "Our DFT code, r²SCAN single point with density of states (8 atoms, 250 k-points, 2,000-point k-mesh for the density of states): 6 s on 16 vCPUs (AMD EPYC).", "Our DFT code, r²SCAN+SOC single point with density of states (8 atoms, 250 k-points, 2,000-point k-mesh for the density of states): 24 s on 16 vCPUs (AMD EPYC).", "Our DFT code, r²SCAN+SOC single point with band energies (8 atoms, 250 k-points, bands at 13 k-points): 10 s on 16 vCPUs (AMD EPYC).", "Together these used 29 vCPU-minutes."]}}